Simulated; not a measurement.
{"formula": "LaPtAl2Si", "space_group": "I4mm", "property": "plasma frequency and Fermi velocity", "method": {"name": "r²SCAN", "program": "The DFT code and BoltzTraP2 26.3.1", "known_error": "In our tests on 28 metals, its plasma frequencies missed the measured ones by 13% in the median and were mostly too high, most of all in the magnets Fe and FeSn, at 1.7 and 2.6 times the measured."}, "notes": ["BoltzTraP2 interpolated the bands from 444 irreducible k-points. The sums over the Fermi surface are at 300 K, without spin–orbit coupling. The plasma frequency is Drude's, unscreened. All electrons are taken to have one mean free path λ, which isn't calculated. Correlations that make electrons heavier are left out."], "values": {"plasma_frequency_eV": 3.89, "rms_fermi_velocity_1e5_m_per_s": 6.74, "resistivity_times_mean_free_path_1e-16_ohm_m2": 22.5, "lowest_plasma_frequency_eV": 3.85, "highest_plasma_frequency_eV": 3.92, "resistivity_times_mean_free_path_along_best_axis_1e-16_ohm_m2": 21.2, "resistivity_times_mean_free_path_along_worst_axis_1e-16_ohm_m2": 23.2}, "structure": {"cell": {"a": 4.276, "c": 10.667}, "sites": [["La", "2a", 0, 0, 0], ["Pt", "2a", 0, 0, 0.3525], ["Al", "4b", 0, 0.5, 0.2364], ["Si", "2a", 0, 0, 0.5781]], "relaxed_in": "r²SCAN", "starting_structure": "a calculated one from the Open Quantum Materials Database"}, "ground_state": {"method": "r²SCAN", "program": "dft", "energy_above_hull_meV_per_atom": 0, "magnetic_order": "none"}, "notes_on_the_results": {"notes": ["The plasma frequency is 3.92 eV in the ab plane and 3.85 along c, with a root mean square of 3.89. On their own k-mesh, these sums have 0.25 states per eV and atom at the Fermi level.", "The resistivity times λ is 23.2 × 10⁻¹⁶ Ω m² in the ab plane and 21.2 along c, with a harmonic mean of 22.5."]}, "run_times": {"this_property": ["r²SCAN single point with band energies, 4 runs (5 atoms, 512 k-points): from 17 s (bands at 89 k-points) to 22 s (bands at 320 k-points) on 4 vCPUs (AMD EPYC), summing to 78 s.", "r²SCAN single point with band energies (5 atoms, 512 k-points, bands at 444 k-points): 15 s on 16 vCPUs (AMD EPYC).", "BoltzTraP2, band interpolation and Boltzmann transport, 3 runs (5 atoms, 4 bands): from 9 s (180 irreducible k-points) to 10 s (444 irreducible k-points) on 4 vCPUs (AMD EPYC), summing to 29 s.", "Together these used 11 vCPU-minutes."]}}